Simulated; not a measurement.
{"formula": "ZrTiMo", "space_group": "Imma", "property": "Bader charges", "method": {"name": "r²SCAN, with Bader's analysis of the density", "program": "our DFT code", "known_error": "In our tests on over 100 crystals, our DFT code's and VASP's mean charges of an element differed by 0.01 e in the median, and by about 0.3 e at most, in perchlorates, where our DFT code's match a calculation with all the electrons."}, "notes": ["A Bader charge is not an oxidation state: in a salt it's usually smaller, and in an alloy it also counts how the atoms share the space.", "Our own script averages the atoms' charges, and gives any maximum of the density on a bond between two like atoms of a non-metal or metalloid to those atoms.", "Electrons between the atoms, as in an electride, count as an atom's unless the density has a maximum there."], "structure": {"cell": {"a": 5.158, "b": 5.723, "c": 7.51}, "sites": [["Zr", "4e", 0, 0.25, 0.6231], ["Ti", "4a", 0, 0, 0], ["Mo", "4c", 0.25, 0.25, 0.25]], "relaxed_in": "r²SCAN", "starting_structure": "a calculated one, made by putting other elements into a structure from the Materials Project or the Crystallography Open Database and relaxing it with the learned potential PET-OMat"}, "values": {"mean_charges_e": {"Zr": 0.99, "Ti": 0.61, "Mo": -1.59}, "mean_basin_volumes_Å3": {"Zr": 17.4, "Ti": 13.6, "Mo": 24.4}}, "ground_state": {"method": "r²SCAN", "program": "our DFT code", "energy_above_hull_meV_per_atom": 22, "magnetic_order": "none"}, "run_times": {"this_property": ["Our DFT code, r²SCAN single point with Bader charges (6 atoms, 800 k-points): 30 s on 4 vCPUs (AMD EPYC)."]}}